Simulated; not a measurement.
{"material": "amorphous Si₉₂Sr₈ oxide", "nominal_atomic_percent": {"O": 65.75, "Si": 31.51, "Sr": 2.74}, "how_its_cells_were_made": "The learned potential PET-MAD-S 1.6 cooled 6 melts of about 100 atoms (starting temperature 4100 to 4500 K) at 90 to 99 K/ps, with its pressure corrected to DFT's, to 45% of their starting temperature, and then to 300 K in a few ps. VASP, in r²SCAN+rVV10 without spin, then relaxed each glass's atoms and volume at 0 K. Springs kept the hot anions from pairing. So fast a quench leaves more disorder than a real glass has, and the composition may really crystallise or unmix.", "cell": "Number 5 of 6. One cell's values scatter about the glass's.", "atoms_in_the_cell": {"O": 65, "Si": 31, "Sr": 3}, "structure": {"method": "A learned potential's quench, last relaxed in r²SCAN+rVV10 by our DFT code.", "cubic_cell_side_angstrom": 11.397, "positions_angstrom": {"O": [[2.07, 10.87, 6.57], [6.81, 0.21, 1.77], [0.87, 0.21, 1.93], [8.86, 5.85, 8.71], [4.08, 0.93, 6.13], [7.93, 6.75, 5.79], [2.45, 3.15, 10.24], [1.08, 2.66, 1.03], [5.9, 0.04, 4.26], [4.26, 9.83, 5.52], [3.36, 3.9, 1.31], [8.5, 11.08, 3.77], [7.36, 4.46, 6.91], [6.97, 3.33, 10.36], [6.19, 2.25, 8.27], [2.71, 6.75, 1.52], [4.94, 10.42, 0.37], [10.26, 7.94, 7.81], [0.51, 6.38, 4.82], [5.98, 2.65, 5.7], [0.29, 11.1, 8.59], [6.79, 0.65, 10.51], [9.63, 10.39, 10.12], [1.73, 8.64, 5.42], [2.32, 10.71, 3.93], [9.49, 8.81, 4.78], [4.67, 7.95, 10.88], [3.11, 1.0, 8.63], [6.23, 11.2, 6.92], [11.3, 6.16, 9.62], [7.33, 7.98, 3.51], [8.33, 2.14, 6.72], [7.35, 2.05, 3.51], [9.56, 4.91, 5.23], [6.36, 6.95, 9.1], [8.94, 11.03, 6.94], [7.15, 4.55, 4.31], [7.49, 9.72, 8.68], [11.16, 0.88, 11.0], [2.41, 0.75, 11.21], [7.4, 9.72, 11.37], [5.03, 5.29, 10.59], [9.68, 1.33, 8.84], [0.97, 1.54, 4.25], [1.83, 2.15, 6.72], [10.16, 5.78, 0.74], [3.1, 7.02, 4.04], [11.16, 5.5, 7.24], [0.58, 7.63, 0.23], [2.6, 9.22, 0.77], [6.07, 4.01, 1.22], [4.84, 5.72, 2.62], [3.65, 6.59, 8.78], [7.53, 5.75, 11.08], [4.65, 8.34, 2.11], [7.28, 9.12, 6.05], [1.32, 5.1, 11.33], [10.75, 1.48, 6.31], [4.68, 1.98, 10.45], [8.63, 7.9, 10.25], [1.06, 8.17, 2.86], [4.96, 3.24, 3.39], [11.07, 10.67, 4.12], [0.49, 3.83, 5.39], [9.78, 9.37, 2.1]], "Si": [[6.19, 2.01, 9.87], [6.46, 10.99, 0.33], [0.61, 2.24, 5.65], [4.22, 8.99, 0.64], [2.06, 3.75, 0.36], [2.68, 9.98, 5.33], [3.16, 1.65, 10.1], [3.89, 6.99, 2.61], [10.33, 6.48, 8.33], [1.0, 1.09, 0.59], [10.63, 0.19, 9.63], [4.74, 4.2, 2.11], [1.55, 7.49, 4.25], [7.17, 0.44, 3.32], [0.93, 0.08, 3.52], [6.37, 3.13, 4.2], [1.67, 8.01, 1.33], [5.18, 11.2, 5.68], [6.93, 2.89, 6.98], [7.98, 5.18, 5.57], [9.46, 1.17, 7.25], [11.09, 5.21, 5.63], [8.33, 9.49, 10.05], [7.51, 10.23, 7.16], [9.68, 9.94, 3.55], [11.4, 6.13, 11.27], [2.77, 0.88, 7.07], [4.86, 6.74, 9.77], [7.82, 6.6, 9.7], [7.96, 8.14, 4.93], [6.39, 4.6, 11.16]], "Sr": [[8.56, 7.45, 1.53], [1.96, 5.09, 8.67], [11.14, 9.73, 6.73]]}}, "density": {"method": "The volume that VASP's r²SCAN+rVV10 gave after the learned potential's quench.", "known_error": "It was 4% from the measured density (root mean square) in 45 oxide glasses and dense films.", "g_per_cm3": 2.44}, "thermal_conductivity": {"method": "Calculated by the harmonic theory of Allen and Feldman, in r²SCAN+rVV10 without spin, by our plane-wave PAW DFT code. That relaxed the cell's atoms again at its volume, to 0.003 eV/Å, and found its force constants by perturbation theory, at 500 eV and Γ. They were interpolated to 4×4×4 wavevectors, with the long-ranged forces of the Born charges. A mode's diffusivity sums its couplings to the others by the heat flux, and we gave that sum's delta function a Gaussian's standard deviation of 1.5 meV, which is four spacings of the lower half of the modes. The modes have Bose–Einstein statistics, and the structure is frozen at every temperature. Anharmonicity, the long free paths of sound waves, any electrons' heat and a film's interfaces are left out.", "known_error": "It usually reads low, and it failed its check on films. For about 55 bulk oxide glasses at room temperature, it gave a median 0.8 of the measured value, and 0.65 to 1.1 for eight in ten. About a quarter of those were measured as diffusivities, which we multiplied by our own heat capacities. For 19 oxide and nitride films the median was 0.8 too, but that range was 0.5 to 1.6, and it predicted the changes between one laboratory's films no better than assuming none. In–Zn and In–Ga–Zn oxides read 0.45 to 0.75, and no oxide of Hf or Zr could be checked. Other temperatures are nearly unchecked, and the cold values can be much lower still, as Si₃N₄'s was at 100 K.", "at_300_k_w_per_m_k": 0.834, "along_x_y_and_z_at_300_k_w_per_m_k": [0.824, 0.828, 0.851], "by_temperature_w_per_m_k": {"100 K": 0.418, "150 K": 0.577, "200 K": 0.69, "250 K": 0.772, "300 K": 0.834, "400 K": 0.922, "500 K": 0.979, "600 K": 1.02}}, "dielectric_response": {"method": "Perturbation theory in r²SCAN+rVV10 by our DFT code, on a shifted 2×2×2 mesh, with the ions' part from the harmonic modes at Γ. One soft mode can dominate that part in a cell.", "known_error": "These weren't themselves checked against measurements. In 356 oxide cells both constants were a median 2% above those of a method in VASP, whose static constant erred by about 25% against measured oxides. That one was 1.6 to 1.8 times too high for five of nine films with much La or Zr, and only 0.4 to 0.6 of the four highest measured constants, those of Nb₂O₅, SrTa₂O₆, LaLuO₃ and a bismuth borate.", "electronic_dielectric_constant": 2.23, "static_dielectric_constant": 4.39, "mean_born_charges_e": {"O": -1.63, "Si": 3.19, "Sr": 2.34}}, "run_times": ["r²SCAN+rVV10 relaxation, perturbation theory with a field and Allen–Feldman sums in our DFT code (99 atoms): 395 s on 16 vCPUs (AMD EPYC)."]}